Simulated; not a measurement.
{"formula": "ZrCo3Ga2", "space_group": "P-3m1", "property": "magnetic ground state among collinear orders", "method": {"name": "r²SCAN", "program": "dft", "known_error": "On metals of V to Ni other than oxides and halides in our tests, it told rightly whether a magnet has a net moment or is an antiferromagnet in 82 of 96, made strong magnets' net moments 14% too large on average, and gave moments to 13 of 22 that have no magnetic order. Its competing phases and elements may have used any of our builds. Put on one zero, their energies agreed within 0.13 meV per atom in nine of ten, but about one magnetic run in fifty ended in another state."}, "notes": ["The moments are spins alone, and a site's is that within a sphere whose radius is about 0.4 of its atom's shortest bond.", "A label such as Co1 counts that element's sites, in the structure's order.", "r²SCAN puts the magnetic metals Cr, Fe and Co too low in energy beside many of their compounds, so one that has been made can seem unstable, most of all where that element is among its competing phases.", "Plain r²SCAN's moments in the antiferromagnetic metals that we tested were about right where the measured ones are large, but 1 to 2 μB too high where those are about 2 μB or less. Plain r²SCAN also gives moments, small or large, to many metals that have no magnetic order."], "caution": "Some of these results are doubtful; see the notes after them.", "structure": {"cell": {"a": 4.212, "c": 10.331}, "sites": [["Zr", "2d", "1/3", "2/3", 0.1713], ["Co", "2c", 0, 0, 0.2639], ["Co", "2d", "1/3", "2/3", 0.4243], ["Co", "2d", "1/3", "2/3", 0.9161], ["Ga", "1a", 0, 0, 0], ["Ga", "1b", 0, 0, 0.5], ["Ga", "2d", "1/3", "2/3", 0.6643]], "relaxed_in": "r²SCAN", "starting_structure": "a calculated one from the Alexandria database"}, "values": {"magnetic_order": "antiferromagnetic", "kind_of_order_is_decided_in_this_method": true, "net_moment_μB_per_formula_unit": 0.0, "site_moments_μB": {"Co1": [1.12, -1.12], "Co2": [1.0, -1.0], "Co3": [1.21, -1.21]}, "list_of_orders": [{"order": "the ground state's order (spins opposed in 1/3 of the Co2–Co2 pairs at 2.87 Å, 1/3 of the Co1–Co2 pairs at 2.93 Å and 1/3 of the Co3–Co3 pairs at 2.98 Å)", "energy_meV_per_magnetic_atom": -28}, {"order": "spins opposed in 2/3 of the Co2–Co2 pairs at 2.87 Å, 1/3 of the Co1–Co2 pairs at 2.93 Å and 1/3 of the Co3–Co3 pairs at 2.98 Å", "energy_meV_per_magnetic_atom": -13.9}, {"order": "spins opposed in all of the Co2–Co2 pairs at 2.87 Å, none of the Co1–Co2 pairs at 2.93 Å and none of the Co3–Co3 pairs at 2.98 Å", "energy_meV_per_magnetic_atom": -13.0}, {"order": "parallel spins (0.6 to 1.0 μB on Co)", "energy_meV_per_magnetic_atom": 0}]}, "ground_state": {"method": "r²SCAN", "program": "dft", "energy_above_hull_meV_per_atom": 36}, "notes_on_the_results": {"notes": ["By their coarse meshes of k-points, the list's energies can be several meV off.", "Spins are opposed in 1/3 of the Co2–Co2 pairs at 2.89 Å and in 1/3 of the Co1–Co2 pairs at 2.94 Å. The spins form alternating (012) layers, 3.0 Å apart.", "This is the lowest state found from 42 collinear starts. The list's distances and energies, per Co, are from rougher runs with fewer k-points, on the structure relaxed from parallel spins. With the two compared states relaxed and with the full k-points, this state lies 41 meV per Co below parallel spins. The list leaves out further states, from −5.7 up.", "In its magnetic order, a distortion strains the crystal by up to 2.6% and shifts atoms by up to 0.04 Å, which is averaged out in the structure that is given."]}}